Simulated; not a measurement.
{"material": "amorphous SiO₂/largely crystalline HfO₂ with an oxide layer of 50% Lu and 50% Y", "family": "dipole layers between amorphous silica and largely crystalline hafnia", "design": {"dopant": "Lu", "codopant": "Y", "share": 50}, "added_cations_1e14_per_cm2": {"Lu": 3.63, "Y": 3.63}, "method": "Learned potentials made this structure. NEP89 quenched the two films, and PET-MAD relaxed them, and then, with every mass set to 25 u, melted the middle of the stack at 5000 K, held it at 3200 K for 4.5 ps, cooled it to 1400 K in 9 ps and then to 100 K, and relaxed it. r²SCAN at 500 eV (PAW, Γ point, dipole correction) then relaxed it for up to 12 steps, towards 0.12 eV/Å. Atoms tagged 0 stayed where the potentials put them, and those tagged 2 moved as one body. The undoped stacks' and crystalline oxides' values were calculated beforehand in the DFT code, with the same PAW files. A threshold shift is the vacuum step of a blank, which is the same stack with a layer of HfO₂, less this stack's.", "check_against_measurements": "This method missed its check: for six elements, differences between mean shifts were 0.32 V off, where 0.25 was allowed and predicting no change gives 0.44. That supports a large change's direction, and not its size. The other quantities are unchecked. No measured shift was compared for Lu. Measured with Y alone, in other stacks: −0.14 V for 0.1 nm of its oxide, and −0.22 V for 0.7 nm (Zheng et al., IEEE Transactions on Electron Devices, 2022).", "limits": "There is no silicon channel, gate metal or fixed charge, and the layer was put at the interface by hand. The potentials have no explicit long-range electrostatics. PET-MAD's energies favour large dipoles more than r²SCAN's do, so it probably exaggerates differences between layers. The slab's free faces can set its gap. The melt's height is fixed by an assumed volume for each oxide, which the added thickness mostly repeats.", "note": "This is one small glass. Its step scatters from glass to glass by 0.6 to 1.2 V, depending on the layer, so only the mean of many is a prediction. A state's shares are as the DFT code divides it among the atoms, and another division would give other shares.", "zero_of_the_shifts": "The blank only adds HfO₂ to HfO₂, which should shift nothing, yet its vacuum step lies 0.26 ± 0.05 V from that of the stack with no layer, for an unknown cause. So the zero of these shifts is unsure by about that much, and those from the blank were mostly more negative than the measured ones.", "threshold_shift_of_all_cells_V": {"mean": -0.373, "standard_error": 0.077, "cells": 128, "mean_from_the_stack_with_no_layer": -0.108}, "r2SCAN": {"vacuum_step_hafnia_less_silica_eV": -2.042, "slab_gap_eV": 3.798, "highest_filled_state_shares": {"O": 0.9, "Si": 0.01, "Hf": 0.01, "Lu": 0.07, "Y": 0.01}, "lowest_empty_state_shares": {"O": 0.39, "Si": 0.0, "Hf": 0.61, "Lu": 0.0, "Y": 0.0}, "threshold_shift_V": 0.043, "largest_force_left_eV_per_angstrom": 0.099, "dopants": {"Lu": {"effective_coordination_number": 4.97, "oxygen_bond_angstrom": 2.187, "share_of_its_oxygens_on_Si": 0.53, "share_of_its_oxygens_on_Hf": 0.41}, "Y": {"effective_coordination_number": 5.7, "oxygen_bond_angstrom": 2.281, "share_of_its_oxygens_on_Si": 0.48, "share_of_its_oxygens_on_Hf": 0.57}}, "Si_O_Si_bridges": 39, "oxygens_on_one_Si": 18, "O_O_bonds": 0}, "HSE06_on_that_structure": {"vacuum_step_hafnia_less_silica_eV": -2.218, "slab_gap_eV": 4.862}, "structure_from_the_learned_potentials": {"cell_angstrom": [10.5, 10.5, 29.0], "elements": "O O O O Si O O Si O O O Si O O Si O O Si O O O O O O O O O O Si O Si O Si O O Si O Si O O O O Si O Si O O Si O O Si Si Si O O Si O O O O O Si Si O Si Si O Si Si Si O O O O O O O O O O O Hf Hf O Hf Hf O O O O O O O O O O O O O Hf O Hf O Hf O O O Hf O O O O Hf O O O O O Hf O Hf O Hf Hf Hf Hf Hf Hf Hf Hf O O O Hf Hf O O Hf O O O Hf O Hf O Lu Y Lu O O O O O O Y Y Lu O O O Y O O Lu", "tags": "10111101010011110011001101001001100010001001010101010111000000010100100111211111222121211122212122222212121112221111221211211111212212222222111211111111111111111111", "positions_angstrom": [[0.882, 1.826, 10.06], [8.316, 8.392, 5.568], [6.336, 4.03, 11.564], [8.962, 1.114, 10.916], [5.635, 2.546, 11.602], [10.068, 7.402, 15.785], [6.318, 6.711, 5.389], [8.647, 3.521, 18.709], [1.421, 1.264, 5.643], [6.619, 10.311, 10.419], [6.534, 1.057, 6.068], [5.37, 5.598, 6.081], [4.057, 9.83, 10.352], [4.116, 5.265, 9.834], [7.648, 0.397, 11.534], [1.208, 7.102, 13.544], [9.181, 1.003, 5.709], [1.27, 0.757, 8.94], [4.335, 2.868, 12.487], [9.343, 3.55, 9.882], [0.269, 9.429, 5.844], [5.67, 9.144, 5.876], [10.286, 8.324, 11.682], [3.207, 7.599, 9.101], [2.613, 5.385, 7.684], [8.129, 6.95, 12.259], [7.86, 4.992, 8.245], [8.038, 2.604, 7.426], [6.103, 5.705, 15.829], [3.978, 0.631, 5.844], [2.709, 4.539, 6.3], [9.401, 6.179, 10.166], [2.794, 8.826, 10.095], [3.137, 3.019, 6.597], [5.168, 0.045, 8.141], [8.206, 8.943, 8.468], [1.536, 9.769, 9.616], [0.126, 0.5, 6.227], [1.202, 4.577, 5.708], [2.591, 0.856, 8.013], [6.771, 1.596, 12.299], [9.595, 8.329, 7.89], [6.825, 8.054, 6.15], [6.862, 5.465, 17.245], [2.78, 1.459, 6.512], [5.146, 1.841, 10.205], [8.992, 4.563, 5.906], [9.042, 7.494, 11.042], [10.44, 6.802, 5.915], [3.336, 4.982, 13.674], [10.389, 5.257, 6.388], [1.076, 8.455, 12.634], [3.793, 6.082, 8.525], [7.863, 9.992, 12.865], [10.421, 3.006, 12.188], [10.024, 2.39, 10.795], [3.939, 5.173, 5.412], [8.042, 10.459, 7.903], [7.034, 8.044, 7.779], [0.086, 0.824, 7.839], [4.993, 6.322, 7.482], [9.786, 8.22, 6.274], [7.77, 4.099, 6.896], [8.339, 8.6, 10.054], [9.235, 4.966, 9.115], [5.21, 0.27, 9.737], [6.305, 4.276, 6.237], [5.329, 0.082, 6.518], [0.734, 6.562, 15.087], [7.97, 1.132, 6.791], [10.423, 5.112, 8.023], [2.401, 8.301, 11.633], [1.144, 0.857, 17.513], [9.667, 3.439, 20.017], [5.645, 7.024, 23.557], [10.106, 7.003, 19.822], [4.62, 3.522, 19.927], [2.164, 6.888, 15.812], [4.442, 10.46, 19.958], [3.203, 3.639, 16.344], [8.408, 1.772, 21.794], [1.688, 8.769, 23.183], [4.274, 0.021, 22.084], [1.888, 8.564, 18.344], [9.522, 3.523, 22.084], [8.129, 0.25, 17.89], [5.686, 5.267, 21.601], [5.386, 6.724, 12.794], [7.144, 3.63, 19.251], [4.533, 5.241, 18.067], [8.087, 7.019, 23.609], [2.836, 0.02, 23.607], [3.159, 5.271, 21.795], [3.119, 10.322, 16.175], [0.395, 7.022, 23.555], [1.987, 5.558, 18.431], [5.645, 3.52, 23.558], [0.438, 8.769, 21.598], [2.836, 3.52, 23.611], [1.687, 5.27, 23.183], [8.087, 0.02, 23.607], [6.94, 8.769, 23.184], [9.236, 8.983, 17.99], [1.688, 1.768, 23.183], [4.55, 7.059, 19.931], [0.436, 5.271, 21.597], [9.611, 0.135, 19.898], [0.243, 8.924, 19.409], [9.387, 4.864, 18.087], [3.159, 1.772, 21.794], [8.41, 8.77, 21.794], [8.407, 5.271, 21.793], [3.917, 3.231, 14.576], [5.096, 9.069, 14.452], [6.438, 1.431, 17.632], [7.327, 10.15, 16.048], [8.086, 3.522, 23.61], [5.686, 1.762, 21.601], [5.96, 5.423, 19.346], [0.435, 1.761, 21.599], [3.226, 3.739, 18.274], [8.376, 3.244, 14.172], [6.938, 1.768, 23.185], [5.785, 8.715, 19.531], [5.183, 10.37, 15.917], [0.446, 5.149, 19.488], [0.472, 1.603, 19.356], [1.296, 0.446, 15.304], [4.273, 3.522, 22.087], [2.94, 10.378, 18.296], [2.836, 7.02, 23.608], [5.687, 8.768, 21.6], [1.663, 0.083, 19.875], [9.524, 0.021, 22.082], [6.939, 5.27, 23.185], [3.159, 8.77, 21.794], [0.396, 3.522, 23.553], [4.274, 7.022, 22.084], [5.646, 0.021, 23.556], [0.395, 0.021, 23.555], [3.844, 1.738, 18.256], [5.556, 1.679, 19.385], [7.051, 7.185, 19.144], [9.524, 7.021, 22.082], [9.914, 1.154, 15.091], [0.053, 3.131, 14.216], [7.496, 4.932, 13.277], [4.439, 5.077, 11.829], [6.992, 10.349, 19.469], [5.358, 1.559, 14.914], [2.051, 2.048, 14.506], [4.733, 9.103, 17.789], [0.31, 5.034, 14.931], [9.118, 2.101, 18.033], [3.616, 7.177, 14.132], [8.608, 6.926, 17.25], [7.733, 1.262, 14.469], [5.795, 4.422, 14.859], [4.842, 6.712, 15.899], [1.572, 3.3, 19.397], [3.37, 7.063, 17.599], [7.318, 6.543, 15.01], [1.223, 9.684, 13.676], [6.821, 8.147, 13.573]]}, "structure_after_r2SCAN": {"cell_angstrom": [10.5, 10.5, 29.0], "elements": "O O O O Si O O Si O O O Si O O Si O O Si O O O O O O O O O O Si O Si O Si O O Si O Si O O O O Si O Si O O Si O O Si Si Si O O Si O O O O O Si Si O Si Si O Si Si Si O O O O O O O O O O O Hf Hf O Hf Hf O O O O O O O O O O O O O Hf O Hf O Hf O O O Hf O O O O Hf O O O O O Hf O Hf O Hf Hf Hf Hf Hf Hf Hf Hf O O O Hf Hf O O Hf O O O Hf O Hf O Lu Y Lu O O O O O O Y Y Lu O O O Y O O Lu", "tags": "10111101010011110011001101001001100010001001010101010111000000010100100111211111222121211122212122222212121112221111221211211111212212222222111211111111111111111111", "positions_angstrom": [[0.901, 1.831, 10.062], [8.316, 8.392, 5.568], [6.362, 4.087, 11.466], [8.979, 1.098, 10.85], [5.656, 2.613, 11.48], [9.914, 7.431, 15.572], [6.318, 6.711, 5.389], [8.404, 3.36, 18.441], [1.421, 1.264, 5.643], [6.609, 10.323, 10.385], [6.534, 1.057, 6.068], [5.37, 5.598, 6.081], [4.046, 9.863, 10.351], [4.12, 5.242, 9.808], [7.647, 0.425, 11.467], [1.074, 7.041, 13.364], [9.181, 1.003, 5.709], [1.27, 0.757, 8.94], [4.337, 2.914, 12.343], [9.334, 3.524, 9.819], [0.269, 9.429, 5.844], [5.67, 9.144, 5.876], [10.301, 8.363, 11.501], [3.237, 7.609, 9.071], [2.613, 5.385, 7.684], [8.166, 7.036, 12.313], [7.86, 4.992, 8.245], [8.038, 2.604, 7.426], [5.949, 5.628, 15.695], [3.978, 0.631, 5.844], [2.709, 4.539, 6.3], [9.348, 6.147, 10.203], [2.813, 8.832, 10.055], [3.137, 3.019, 6.597], [5.168, 0.045, 8.141], [8.206, 8.943, 8.468], [1.542, 9.765, 9.603], [0.126, 0.5, 6.227], [1.202, 4.577, 5.708], [2.591, 0.856, 8.013], [6.784, 1.659, 12.194], [9.595, 8.329, 7.89], [6.825, 8.054, 6.15], [6.669, 5.275, 17.107], [2.78, 1.459, 6.512], [5.172, 1.878, 10.106], [8.992, 4.563, 5.906], [9.015, 7.504, 11.024], [10.44, 6.802, 5.915], [3.248, 5.017, 13.55], [10.389, 5.257, 6.388], [1.054, 8.409, 12.489], [3.793, 6.082, 8.525], [7.843, 10.049, 12.812], [10.355, 3.056, 12.131], [10.018, 2.391, 10.745], [3.939, 5.173, 5.412], [8.042, 10.459, 7.903], [7.034, 8.044, 7.779], [0.086, 0.824, 7.839], [4.993, 6.322, 7.482], [9.786, 8.22, 6.274], [7.77, 4.099, 6.896], [8.273, 8.577, 10.044], [9.235, 4.966, 9.115], [5.202, 0.29, 9.717], [6.305, 4.276, 6.237], [5.329, 0.082, 6.518], [0.618, 6.6, 14.924], [7.97, 1.132, 6.791], [10.423, 5.112, 8.023], [2.433, 8.241, 11.573], [0.943, 0.751, 17.284], [9.408, 3.278, 19.756], [5.411, 6.89, 23.3], [9.88, 6.863, 19.56], [4.396, 3.397, 19.7], [2.043, 6.983, 15.621], [4.216, 10.343, 19.724], [3.027, 3.566, 16.147], [8.173, 1.638, 21.538], [1.453, 8.635, 22.927], [4.04, -0.114, 21.827], [1.683, 8.453, 18.141], [9.287, 3.388, 21.827], [7.94, 0.066, 17.669], [5.452, 5.133, 21.344], [5.442, 6.741, 12.809], [6.892, 3.41, 18.993], [4.313, 5.117, 17.864], [7.853, 6.884, 23.353], [2.601, -0.114, 23.351], [2.924, 5.136, 21.539], [2.984, 10.308, 15.984], [0.16, 6.888, 23.299], [1.75, 5.449, 18.202], [5.411, 3.386, 23.302], [0.203, 8.634, 21.342], [2.601, 3.386, 23.355], [1.453, 5.136, 22.927], [7.852, -0.115, 23.351], [6.705, 8.635, 22.928], [9.014, 8.826, 17.776], [1.454, 1.634, 22.927], [4.33, 6.941, 19.688], [0.202, 5.136, 21.34], [9.38, 0.012, 19.628], [0.033, 8.79, 19.171], [9.159, 4.696, 17.833], [2.924, 1.637, 21.538], [8.175, 8.635, 21.538], [8.173, 5.137, 21.537], [3.793, 3.224, 14.376], [4.992, 9.08, 14.331], [6.147, 1.151, 17.345], [7.214, 10.008, 15.773], [7.852, 3.387, 23.354], [5.451, 1.628, 21.345], [5.752, 5.282, 19.108], [0.201, 1.627, 21.343], [2.994, 3.636, 18.061], [8.303, 3.299, 14.13], [6.704, 1.634, 22.929], [5.581, 8.584, 19.287], [5.045, 10.432, 15.782], [0.209, 5.005, 19.231], [0.251, 1.473, 19.102], [1.199, 0.427, 15.088], [4.038, 3.387, 21.831], [2.736, 10.26, 18.081], [2.601, 6.886, 23.352], [5.452, 8.634, 21.344], [1.433, -0.029, 19.649], [9.29, -0.113, 21.826], [6.704, 5.136, 22.929], [2.924, 8.636, 21.537], [0.161, 3.388, 23.296], [4.039, 6.888, 21.828], [5.411, -0.113, 23.3], [0.16, -0.114, 23.299], [3.631, 1.636, 18.045], [5.334, 1.557, 19.142], [6.834, 7.062, 18.911], [9.29, 6.887, 21.825], [9.818, 1.131, 14.889], [-0.029, 3.158, 14.153], [7.472, 5.004, 13.187], [4.458, 5.142, 11.793], [6.779, 10.222, 19.246], [5.222, 1.579, 14.732], [1.952, 2.032, 14.293], [4.515, 8.996, 17.582], [0.219, 5.057, 14.904], [8.851, 1.948, 17.747], [3.567, 7.263, 13.998], [8.451, 6.78, 17.01], [7.659, 1.306, 14.344], [5.685, 4.402, 14.662], [4.718, 6.658, 15.784], [1.325, 3.179, 19.163], [3.189, 6.964, 17.432], [7.229, 6.503, 15.013], [1.216, 9.625, 13.531], [6.837, 8.239, 13.658]]}, "run_times": ["melt and quench of 2 cells with the learned potential PET-MAD, 64 runs (164 atoms): 2,047 to 5,212 s each on 4 vCPUs (AMD EPYC, Intel Xeon).", "r²SCAN relaxation, 128 runs (164 atoms): 135 to 1,045 s each on 16 vCPUs (AMD EPYC, Intel Xeon).", "HSE06 single point, 4 runs (164 atoms): 810 to 1,024 s each on 16 vCPUs (Intel Xeon)."]}